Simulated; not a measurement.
{"formula": "InBi3", "space_group": "C222", "property": "electric field gradients and quadrupole couplings", "method": {"name": "r²SCAN+rVV10", "program": "dft", "known_error": "In our tests on 74 crystals, 83 quadrupole couplings of various elements lay typically 10% from the measured ones, and within 25% four times in five, though small ones can be far off."}, "notes": ["The gradients are for atoms at rest. Vzz is the tensor's principal value of largest size. A coupling is the size of eQVzz/h, for the isotope's tabulated quadrupole moment Q (Stone, IAEA, INDC(NDS)-0833, 2021, and for Bi arXiv:2503.19488). A site's number counts its element's sites in the structure's order. The gradients are calculated with harder PAW data than usual, which can change the gradients at elements other than Bi by about a tenth.", "Spin–orbit coupling is left out, which can move the gradients at and beside In and Bi. In our tests it moved some heavy elements' by next to nothing, and Bi's in Bi₂Se₃ by over half."], "caution": "Some of these results are doubtful; see the notes after them.", "structure": {"cell": {"a": 3.298, "b": 8.706, "c": 8.69}, "sites": [["In", "2a", 0, 0, 0], ["Bi", "2c", 0.5, 0, 0.5], ["Bi", "4k", 0.25, 0.25, 0.2387]], "relaxed_in": "r²SCAN+rVV10", "starting_structure": "a calculated one from the Alexandria database"}, "values": {"sites": {"In": {"Vzz_1e21_V_per_m2": 3.17, "asymmetry": 0.64, "isotope": "115In", "quadrupole_coupling_size_MHz": 59.1, "highest_NQR_line_MHz": 9.52}, "Bi1": {"Vzz_1e21_V_per_m2": -3.87, "asymmetry": 0.44, "Vzz_axis": "along a (towards a neighbouring Bi)", "isotope": "209Bi", "quadrupole_coupling_size_MHz": 39.5, "highest_NQR_line_MHz": 6.47}, "Bi2": {"Vzz_1e21_V_per_m2": 19.3, "asymmetry": 0.28, "Vzz_axis": "at 84° to its shortest bond (to In)", "isotope": "209Bi", "quadrupole_coupling_size_MHz": 197, "highest_NQR_line_MHz": 32.6}}}, "ground_state": {"method": "r²SCAN+rVV10", "program": "dft", "energy_above_hull_meV_per_atom": 68, "magnetic_order": "none"}, "notes_on_the_results": {"notes": ["By Löwdin's projections, Bi1's p orbital along the axis of Vzz holds 1.01 electrons, and the two across it 1.00 each on average; Bi2's p orbital along the axis of Vzz holds 0.99 electrons, and the two across it 1.06 each on average. These counts move charge from anions to cations, so they compare only between sites with like neighbours, and to about 0.03 electron. In our tests an imbalance of under 0.2 electron followed the gradient poorly.", "At In, a coarser mesh of k-points may change the gradient by up to a quarter, or by 0.04 × 10²¹ V/m² where it is small."]}, "run_times": {"this_property": ["r²SCAN+rVV10 single point with electric field gradients, 2 runs (4 atoms, 800 eV cutoff): 58 s (3,600 k-points) and 97 s (8,112 k-points) on 16 vCPUs (AMD EPYC).", "r²SCAN+rVV10 single point (4 atoms, 1,600 k-points): 14 s on 16 vCPUs (AMD EPYC).", "Together these used 45 vCPU-minutes."]}}